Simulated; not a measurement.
{"material": "amorphous Si₀.₇Sc₀.₃O₁.₈₅ on 4H-SiC", "family": "amorphous insulators on GaN and silicon carbide", "design": {"channel": "4H-SiC", "host": "Si", "guest": "Sc", "share": 0.3, "nitrogen": 0}, "what": "one cell of amorphous Si₀.₇Sc₀.₃O₁.₈₅", "formula": "Sc12O74Si28", "method": "Quenched from the melt with the learned potential PET-MAD, which also gave the vibrations, and relaxed with its cell in r²SCAN (our DFT code). The gap with vibrations is from one snapshot, so its difference from the gap at rest is noisy. A gap is at Γ. It passes over one filled level for every 20 anions, and up to as many empty ones that are spread over fewer than ten atoms. The optical permittivity is from r²SCAN in VASP.", "check_against_measurements": {"summary": "Barriers for holes were compared with 18 photoemission values from three groups, mostly of simple oxides on GaN. A change of insulator within one group's values was 0.63 eV off, against 1.03 eV for predicting no change, but among the metal oxides alone it was hardly better than predicting no change. Barriers for electrons failed the same check (1.6 eV off, no better than no change), and oxynitrides, the interface's own dipole and the other properties are unchecked.", "properties": {"barrier for holes": {"bar": "missed, with an error in a change of 0.63 eV, where 0.5 was allowed and predicting no change gives 1.03", "least_change_taken_as_resolved": "0.65 eV"}}, "failed": {"barrier for electrons": "an error in a change of 1.63 eV, against a bar of 0.50 and 1.60 for predicting no change"}}, "known_limit": "Against 12 measured cases on GaN and SiC, ten of this method's conduction edges were within about 0.8 eV, as often high as low. MgO's was about 3 eV too low, and that of an oxide of Al and Ti 1.5 eV too high. So a change in the barrier for electrons between insulators was no better than predicting none.", "caveats": ["By our own rule, a cell is partly crystallised if its cations' strongest Bragg peak is over half a perfect crystal's. Glassy ones have 0.15 to 0.4 of it, and some lie between.", "The hybrid's gaps of these glasses can miss those of real films by about 2 eV either way. Silica's is 9.9 eV against a measured 8.9 (Afanas'ev and Stesmans, 2000), and MgO's barriers on GaN are 2.3 eV for holes and 0.1 for electrons, against a measured 1.2 and 2.8 (Supardan and colleagues, 2019)."], "quench_ps": 13.8, "partly_crystallised": false, "density_g_cm3": 2.416, "optical_permittivity_zz": 2.448, "gap_ev": {"r2scan": 5.093, "hse06": 6.424, "dielectric_dependent_pbe0": 8.976, "dielectric_dependent_pbe0_with_vibrations": 8.424}, "cations": {"Sc": {"anions_around": 5.333, "median_bond_angstrom": 2.08}, "Si": {"anions_around": 4.0, "median_bond_angstrom": 1.625}}, "largest_force_left_ev_angstrom": 0.047, "structure_from_learned_potential": {"lattice_angstrom": [[12.033, 0.0, 0.0], [0.0, 12.033, 0.0], [0.0, 0.0, 12.033]], "sites_fractional": [["O", 0.0123, 0.7265, 0.42], ["O", 0.3444, 0.3624, 0.1048], ["O", 0.0349, 0.1804, 0.4634], ["Si", 0.8576, 0.9098, 0.1885], ["Sc", 0.1416, 0.0774, 0.9921], ["O", 0.916, 0.0308, 0.6833], ["O", 0.4382, 0.1734, 0.0552], ["Si", 0.4496, 0.9107, 0.8292], ["Si", 0.1869, 0.8509, 0.157], ["O", 0.3703, 0.2524, 0.4617], ["Sc", 0.9939, 0.5503, 0.8828], ["O", 0.3633, 0.9341, 0.7291], ["O", 0.7469, 0.4748, 0.5931], ["Sc", 0.0218, 0.5647, 0.3698], ["Si", 0.2755, 0.4938, 0.8276], ["Sc", 0.5165, 0.3275, 0.7775], ["Si", 0.6668, 0.515, 0.6951], ["O", 0.937, 0.9153, 0.302], ["Si", 0.7518, 0.9065, 0.5341], ["O", 0.2084, 0.0087, 0.8635], ["O", 0.2886, 0.5176, 0.9615], ["O", 0.3741, 0.6638, 0.2875], ["Si", 0.4086, 0.8213, 0.0541], ["Si", 0.9021, 0.1164, 0.0217], ["O", 0.9602, 0.598, 0.2269], ["O", 0.9558, 0.3884, 0.9484], ["O", 0.9947, 0.2061, 0.0668], ["Sc", 0.4077, 0.5949, 0.6196], ["O", 0.6667, 0.4216, 0.7949], ["Si", 0.8803, 0.4557, 0.6065], ["O", 0.8694, 0.8385, 0.5083], ["O", 0.9086, 0.4514, 0.7375], ["O", 0.7241, 0.0194, 0.8468], ["O", 0.1437, 0.3356, 0.5792], ["O", 0.2871, 0.1555, 0.7181], ["Si", 0.0547, 0.3109, 0.9971], ["Si", 0.4084, 0.1563, 0.3708], ["O", 0.234, 0.5515, 0.1653], ["O", 0.8243, 0.5752, 0.9072], ["O", 0.3456, 0.3778, 0.7985], ["O", 0.454, 0.0296, 0.8934], ["O", 0.3706, 0.4454, 0.5441], ["O", 0.5377, 0.5168, 0.6676], ["Si", 0.8038, 0.6751, 0.8214], ["O", 0.1248, 0.7635, 0.6207], ["O", 0.493, 0.7367, 0.1164], ["O", 0.1934, 0.5723, 0.3892], ["O", 0.325, 0.0527, 0.3863], ["O", 0.7873, 0.1798, 0.991], ["O", 0.7495, 0.0215, 0.4692], ["Si", 0.2479, 0.4562, 0.0723], ["Si", 0.1689, 0.8714, 0.5597], ["O", 0.4716, 0.7122, 0.5235], ["O", 0.0696, 0.3932, 0.3943], ["Si", 0.4968, 0.6573, 0.2249], ["O", 0.3369, 0.4451, 0.3183], ["O", 0.4208, 0.816, 0.9204], ["O", 0.7328, 0.9311, 0.2317], ["O", 0.0181, 0.6435, 0.0139], ["Sc", 0.6395, 0.9913, 0.3507], ["Si", 0.9704, 0.8516, 0.4119], ["O", 0.5689, 0.877, 0.7816], ["Sc", 0.0364, 0.0734, 0.5827], ["O", 0.0974, 0.7567, 0.1897], ["O", 0.1439, 0.4649, 0.8087], ["O", 0.5345, 0.1172, 0.3655], ["O", 0.7635, 0.7996, 0.8596], ["O", 0.5393, 0.3769, 0.4113], ["O", 0.253, 0.8864, 0.2714], ["O", 0.1339, 0.2471, 0.9098], ["O", 0.5263, 0.531, 0.1957], ["O", 0.9151, 0.3419, 0.545], ["Si", 0.9388, 0.1259, 0.775], ["Si", 0.7008, 0.8983, 0.792], ["Si", 0.0355, 0.3083, 0.4959], ["Si", 0.2825, 0.5667, 0.2885], ["O", 0.6076, 0.2166, 0.8656], ["O", 0.5183, 0.2901, 0.6228], ["Sc", 0.9726, 0.7087, 0.6037], ["Si", 0.3289, 0.9185, 0.3745], ["O", 0.3183, 0.596, 0.7534], ["Sc", 0.8182, 0.3651, 0.8502], ["O", 0.1785, 0.9818, 0.6404], ["Sc", 0.4805, 0.3921, 0.2625], ["O", 0.9631, 0.0753, 0.9047], ["O", 0.0654, 0.9255, 0.4802], ["O", 0.927, 0.6858, 0.7601], ["Sc", 0.2348, 0.4045, 0.4523], ["Si", 0.4622, 0.3443, 0.5162], ["O", 0.0535, 0.1767, 0.7183], ["Si", 0.9886, 0.6936, 0.1348], ["O", 0.9483, 0.5551, 0.5405], ["O", 0.3875, 0.2274, 0.2544], ["O", 0.8892, 0.7911, 0.1318], ["O", 0.4395, 0.949, 0.0958], ["O", 0.2257, 0.165, 0.107], ["O", 0.8889, 0.0145, 0.106], ["O", 0.71, 0.6379, 0.73], ["Si", 0.534, 0.7759, 0.4286], ["O", 0.1299, 0.3929, 0.0724], ["O", 0.5779, 0.7063, 0.3215], ["O", 0.1314, 0.9519, 0.0934], ["Si", 0.4849, 0.0527, 0.0221], ["Si", 0.3375, 0.2267, 0.1259], ["Sc", 0.1865, 0.2846, 0.7499], ["O", 0.6179, 0.0614, 0.029], ["O", 0.7392, 0.8928, 0.6639], ["O", 0.278, 0.8594, 0.4848], ["Si", 0.263, 0.0275, 0.7445], ["O", 0.6457, 0.8454, 0.4679], ["O", 0.2833, 0.7911, 0.0835], ["O", 0.4622, 0.8824, 0.3732], ["O", 0.8479, 0.2221, 0.7851], ["Si", 0.6805, 0.1225, 0.9245]]}, "structure_after_r2scan": {"lattice_angstrom": [[12.104, 0.338, -0.002], [0.338, 11.827, 0.08], [-0.002, 0.08, 12.061]], "sites_fractional": [["O", 0.0097, 0.7299, 0.4153], ["O", 0.3485, 0.3532, 0.106], ["O", 0.0391, 0.1806, 0.4637], ["Si", 0.859, 0.9188, 0.1864], ["Sc", 0.1402, 0.0739, 0.9811], ["O", 0.917, 0.0366, 0.6843], ["O", 0.4613, 0.1648, 0.1015], ["Si", 0.453, 0.9223, 0.8442], ["Si", 0.195, 0.8533, 0.1549], ["O", 0.3645, 0.2455, 0.4697], ["Sc", 0.996, 0.5609, 0.8757], ["O", 0.3671, 0.9309, 0.7423], ["O", 0.742, 0.4853, 0.595], ["Sc", 0.0229, 0.5668, 0.3643], ["Si", 0.2711, 0.495, 0.8243], ["Sc", 0.5161, 0.3407, 0.7741], ["Si", 0.661, 0.5221, 0.6985], ["O", 0.9359, 0.9273, 0.3001], ["Si", 0.7436, 0.9111, 0.529], ["O", 0.1905, 0.9944, 0.8519], ["O", 0.2855, 0.5117, 0.9584], ["O", 0.3785, 0.6533, 0.2903], ["Si", 0.4278, 0.8157, 0.0623], ["Si", 0.901, 0.1279, 0.021], ["O", 0.9727, 0.6009, 0.2175], ["O", 0.9609, 0.4034, 0.9501], ["O", 0.9933, 0.2135, 0.0658], ["Sc", 0.4003, 0.5931, 0.617], ["O", 0.6697, 0.428, 0.7988], ["Si", 0.8762, 0.4628, 0.6038], ["O", 0.8692, 0.852, 0.5056], ["O", 0.9095, 0.459, 0.7331], ["O", 0.7386, 0.0375, 0.8386], ["O", 0.142, 0.3367, 0.5778], ["O", 0.2785, 0.1478, 0.7166], ["Si", 0.0565, 0.3161, 0.9978], ["Si", 0.3877, 0.1471, 0.375], ["O", 0.2401, 0.5495, 0.163], ["O", 0.8234, 0.5803, 0.9026], ["O", 0.3412, 0.376, 0.7924], ["O", 0.4339, 0.0359, 0.9199], ["O", 0.3689, 0.4426, 0.5429], ["O", 0.5314, 0.5118, 0.6751], ["Si", 0.7952, 0.6825, 0.8167], ["O", 0.1213, 0.7552, 0.6186], ["O", 0.5032, 0.7163, 0.1228], ["O", 0.1942, 0.5699, 0.3845], ["O", 0.3188, 0.0393, 0.4088], ["O", 0.7825, 0.1933, 0.9908], ["O", 0.7239, 0.0255, 0.4603], ["Si", 0.2505, 0.4516, 0.0716], ["Si", 0.1681, 0.8606, 0.5562], ["O", 0.4829, 0.7052, 0.5317], ["O", 0.0706, 0.3943, 0.3918], ["Si", 0.5032, 0.6379, 0.2334], ["O", 0.3411, 0.4351, 0.3182], ["O", 0.4473, 0.8152, 0.9292], ["O", 0.7325, 0.9327, 0.2273], ["O", 0.025, 0.6519, 0.0053], ["Sc", 0.6255, 0.9845, 0.3395], ["Si", 0.9694, 0.8597, 0.4094], ["O", 0.5727, 0.9158, 0.79], ["Sc", 0.0387, 0.0736, 0.5851], ["O", 0.111, 0.7551, 0.182], ["O", 0.1406, 0.4727, 0.8045], ["O", 0.514, 0.1146, 0.3466], ["O", 0.7601, 0.8103, 0.8578], ["O", 0.5365, 0.3577, 0.4131], ["O", 0.256, 0.8871, 0.2714], ["O", 0.1289, 0.2488, 0.9057], ["O", 0.5326, 0.5077, 0.206], ["O", 0.9145, 0.347, 0.542], ["Si", 0.9366, 0.134, 0.7741], ["Si", 0.7044, 0.9176, 0.7892], ["Si", 0.0361, 0.3108, 0.4945], ["Si", 0.2863, 0.5605, 0.2868], ["O", 0.5947, 0.2235, 0.871], ["O", 0.5174, 0.2813, 0.6269], ["Sc", 0.9682, 0.7124, 0.598], ["Si", 0.328, 0.9057, 0.379], ["O", 0.3132, 0.5991, 0.7521], ["Sc", 0.8231, 0.3837, 0.8547], ["O", 0.1838, 0.9715, 0.6338], ["Sc", 0.4837, 0.3672, 0.2627], ["O", 0.962, 0.0831, 0.9051], ["O", 0.0661, 0.9248, 0.4779], ["O", 0.9151, 0.6915, 0.7512], ["Sc", 0.2359, 0.3991, 0.4495], ["Si", 0.4596, 0.3332, 0.5184], ["O", 0.0499, 0.1805, 0.7163], ["Si", 0.0008, 0.6996, 0.1282], ["O", 0.9396, 0.5616, 0.5343], ["O", 0.336, 0.2162, 0.2669], ["O", 0.9, 0.801, 0.1291], ["O", 0.4683, 0.9369, 0.1118], ["O", 0.2457, 0.1522, 0.0745], ["O", 0.8862, 0.0265, 0.1068], ["O", 0.6954, 0.6476, 0.7337], ["Si", 0.5419, 0.7639, 0.4327], ["O", 0.1359, 0.3877, 0.0753], ["O", 0.5826, 0.6861, 0.3291], ["O", 0.1301, 0.9566, 0.0949], ["Si", 0.4964, 0.0484, 0.0382], ["Si", 0.3373, 0.2164, 0.1311], ["Sc", 0.182, 0.2847, 0.7469], ["O", 0.6271, 0.0534, 0.018], ["O", 0.7343, 0.9016, 0.6594], ["O", 0.2764, 0.8351, 0.4819], ["Si", 0.2575, 0.0183, 0.7419], ["O", 0.6513, 0.8345, 0.4645], ["O", 0.299, 0.8011, 0.0828], ["O", 0.4629, 0.8706, 0.3744], ["O", 0.8471, 0.2369, 0.7867], ["Si", 0.6821, 0.1322, 0.9223]]}, "run_times": ["r²SCAN and HSE06 on the channel's crystal in our DFT code (8 atoms): 8 s on 16 vCPUs (Intel Xeon).", "melt, quench and vibrations of the glass with PET-MAD, 6 runs (114 atoms): 978 to 2,525 s each on 4 vCPUs (AMD EPYC, Intel Xeon).", "r²SCAN relaxation of the glass in our DFT code, 6 runs (114 atoms): 125 to 663 s each on 16 vCPUs (AMD EPYC, Intel Xeon).", "levels of the glass in our DFT code, once with HSE06 and twice with dielectric-dependent PBE0, 6 runs (114 atoms): 268 to 544 s each on 16 vCPUs (AMD EPYC, Intel Xeon).", "melt and quench of the insulator on the channel with PET-MAD, 10 runs (294 atoms): 718 to 2,287 s each on 16 vCPUs (AMD EPYC, Intel Xeon).", "r²SCAN relaxation of the stack in our DFT code, 10 runs (390 atoms): 190 to 456 s each on 16 vCPUs (AMD EPYC, Intel Xeon)."]}